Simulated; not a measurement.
{"formula": "Ca2NiZn", "space_group": "P2_1/m", "property": "Bader charges", "method": {"name": "r²SCAN, with Bader's analysis of the density", "program": "our DFT code", "known_error": "In our tests on over 100 crystals, our DFT code's and VASP's mean charges of an element differed by 0.01 e in the median, and by about 0.3 e at most, in perchlorates, where our DFT code's match a calculation with all the electrons."}, "notes": ["A Bader charge is not an oxidation state: in a salt it's usually smaller, and in an alloy it also counts how the atoms share the space.", "Our own script averages the atoms' charges, and gives any maximum of the density on a bond between two like atoms of a non-metal or metalloid to those atoms.", "Electrons between the atoms, as in an electride, count as an atom's unless the density has a maximum there."], "values": {"mean_charges_e": {"Ca": 1.29, "Ni": -1.51, "Zn": -1.06}, "mean_basin_volumes_Å3": {"Ca": 16.4, "Ni": 31.9, "Zn": 30.6}}, "structure": {"cell": {"a": 5.825, "b": 4.16, "c": 8.319, "beta": 109.05}, "sites": [["Ca", "2e", 0.2013, 0.25, 0.4229], ["Ca", "2e", 0.7243, 0.25, 0.9347], ["Ni", "2e", 0.1778, 0.25, 0.7759], ["Zn", "2e", 0.6573, 0.25, 0.2785]], "relaxed_in": "r²SCAN", "starting_structure": "a calculated one from the Alexandria database"}, "ground_state": {"method": "r²SCAN", "program": "our DFT code", "energy_above_hull_meV_per_atom": 17, "magnetic_order": "none"}, "run_times": {"this_property": ["Our DFT code, r²SCAN single point with Bader charges (8 atoms, 480 k-points): 20 s on 16 vCPUs (AMD EPYC)."]}}